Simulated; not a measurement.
{"formula": "NiS", "space_group": "R3m", "property": "relaxed structure and ground state", "method": {"name": "RPBE", "program": "dft", "in_general": "The crystal is relaxed with density functional theory in a plane-wave PAW code, using RPBE, a GGA functional, with spin. DFT starts from a learned potential's guess (PET-MAD or PET-OMat) where that lies near the starting structure, and from the starting structure too where the guess goes far. A few collinear magnetic orders are tried wherever a moment survives, and the relaxation keeps the starting symmetry unless such an order lowers it. All this is at 0 K, for perfectly ordered crystals, without zero-point energy, spin–orbit coupling, a Hubbard U or long-range dispersion forces."}, "structure": {"cell": {"a": 9.676, "c": 3.172}, "sites": [["Ni", "9b", 0.0879, 0.9121, 0], ["S", "9b", 0.2215, 0.7785, 0.141]], "relaxed_in": "RPBE", "starting_structure": "a measured one from the Crystallography Open Database", "before_relaxation": {"space_group": "R3m", "cell": {"a": 9.607, "c": 3.143}, "sites": [["Ni", "9b", 0.0877, 0.9123, 0], ["S", "9b", 0.2211, 0.7789, 0.1421]]}}, "values": {"volume_Å3_per_atom": 14.29, "density_g_per_cm3": 5.27, "formation_energy_eV_per_atom": -0.267, "band_gap_eV": 0.0, "magnetic_order": "none"}, "measured": ["Measured at an unlisted temperature: a = 9.607 Å and c = 3.143 Å (Grice and Ferguson, The Canadian Mineralogist 12, 248, 1974; COD 9004078). The relaxed volume is 2.4% larger. In the measured cell, the relaxed fractional coordinates put every atom within 0.01 Å of its measured place."], "notes_on_the_results": {"notes": ["Relaxed NiS: space group R3m, 6 atoms in the primitive cell, 14.29 Å³ per atom, 5.27 g/cm³", "Neighbours: Ni has 5 S (3 at 2.28 and 2 at 2.39 Å) and 2 Ni at 2.55 Å. S has 5 Ni (3 at 2.28 and 2 at 2.39 Å).", "Formation energy: −0.267 eV per atom, from ferromagnetic fcc Ni (space group Fm-3m) and orthorhombic S₈ (space group Fddd).", "Magnetism: no moments. No lower state came from starting with parallel or opposed spins.", "Band gap (RPBE): none, so it is a metal. The density of states at the Fermi level, averaged over about 0.1 eV, is 0.53 per eV per atom."]}, "run_times": {"this_calculation": ["RPBE single point, 11 runs: from 5 s (6 atoms, 128 k-points, spin-polarised) to 23 s (12 atoms, 216 k-points, spin-polarised, light settings) on 4 vCPUs (AMD EPYC), summing to 2.1 min.", "RPBE relaxation (6 atoms, 540 k-points, 6 steps): 10 s on 4 vCPUs (AMD EPYC).", "RPBE single point with band energies (6 atoms, 512 k-points, bands at 306 k-points): 16 s on 4 vCPUs (AMD EPYC).", "Together these used 10 vCPU-minutes."]}}